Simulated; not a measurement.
{"formula": "BaCeS3", "space_group": "Pnma", "property": "Bader charges", "method": {"name": "r²SCAN+rVV10, with Bader's analysis of the density", "program": "our DFT code", "known_error": "In our tests on over 100 crystals, our DFT code's and VASP's mean charges of an element differed by 0.01 e in the median, and by about 0.3 e at most, in perchlorates, where our DFT code's match a calculation with all the electrons."}, "notes": ["A Bader charge is not an oxidation state: in a salt it's usually smaller, and in an alloy it also counts how the atoms share the space.", "Our own script averages the atoms' charges, and gives any maximum of the density on a bond between two like atoms of a non-metal or metalloid to those atoms.", "The remaining notes are on the crystal's structure and ground state.", "r²SCAN leaves the 4f electron of trivalent Ce at the Fermi level, which can make an insulator a metal. A partly filled 4f shell has several states in r²SCAN, and a calculation can end in one that is up to 0.1 eV per atom above the lowest.", "The gap in r²SCAN+rVV10 is typically 20 to 30% too narrow, by our tests."], "caution": "The crystal's structure or ground state is in some doubt; see the notes after the results.", "values": {"mean_charges_e": {"Ba": 1.53, "Ce": 1.96, "S": -1.16}, "mean_basin_volumes_Å3": {"Ba": 27.6, "Ce": 18.1, "S": 31.8}}, "structure": {"cell": {"a": 7.536, "b": 10.393, "c": 7.211}, "sites": [["Ba", "4c", 0.065, 0.25, 0.4813], ["Ce", "4a", 0, 0, 0], ["S", "4c", 0.4764, 0.25, 0.5922], ["S", "8d", 0.2012, 0.5484, 0.6989]], "relaxed_in": "r²SCAN+rVV10", "starting_structure": "a calculated one from the Alexandria database"}, "ground_state": {"method": "r²SCAN+rVV10", "program": "our DFT code", "energy_above_hull_meV_per_atom": 19, "magnetic_order": "none"}, "notes_on_the_results": {"notes": ["The remaining notes are on the crystal's structure and ground state.", "Its Ce comes out tetravalent, with no moment, which is doubtful in a compound without N, O, F or Cl: in our tests Ce was trivalent in all 30 such compounds that had a gap and a measured structure, though most of their formulas ask for that. So the real crystal, if it exists, may have moments on Ce, and then a narrower gap or none, whatever the method's usual error."]}, "run_times": {"this_property": ["Our DFT code, r²SCAN+rVV10 single point with Bader charges (20 atoms, 72 k-points): 29 s on 16 vCPUs (AMD EPYC)."]}}